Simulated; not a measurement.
{"formula": "LaRhIn2", "space_group": "Cmcm", "property": "electric field gradients and quadrupole couplings", "method": {"name": "r²SCAN", "program": "dft", "known_error": "In our tests on 74 crystals, 83 quadrupole couplings of various elements lay typically 10% from the measured ones, and within 25% four times in five, though small ones can be far off."}, "notes": ["The gradients are for atoms at rest. Vzz is the tensor's principal value of largest size. A coupling is the size of eQVzz/h, for the isotope's tabulated quadrupole moment Q (Stone, IAEA, INDC(NDS)-0833, 2021).", "Spin–orbit coupling is left out, which can move the gradients at and beside In. In our tests it moved some heavy elements' by next to nothing, and Bi's in Bi₂Se₃ by over half."], "caution": "Some of these results are doubtful; see the notes after them.", "values": {"sites": {"La": {"Vzz_1e21_V_per_m2": 6.19, "asymmetry": 0.68, "isotope": "139La", "quadrupole_coupling_size_MHz": 30.8, "highest_NQR_line_MHz": 6.28}, "Rh": {"Vzz_1e21_V_per_m2": 15.9, "asymmetry": 0.26}, "In": {"Vzz_1e21_V_per_m2": 7.54, "asymmetry": 0.11, "Vzz_axis": "along b (towards a neighbouring In)", "isotope": "115In", "quadrupole_coupling_size_MHz": 141, "highest_NQR_line_MHz": 23.4}}}, "structure": {"cell": {"a": 4.582, "b": 10.181, "c": 7.968}, "sites": [["La", "4c", 0, 0.0605, 0.25], ["Rh", "4c", 0, 0.7997, 0.25], ["In", "8f", 0, 0.3494, 0.0496]], "relaxed_in": "r²SCAN", "starting_structure": "a measured one from the Crystallography Open Database"}, "ground_state": {"method": "r²SCAN", "program": "dft", "energy_above_hull_meV_per_atom": 0, "magnetic_order": "none"}, "notes_on_the_results": {"notes": ["By Löwdin's projections, In's p orbital along the axis of Vzz holds 0.69 electrons, and the two across it 0.74 each on average. These counts move charge from anions to cations, so they compare only between sites with like neighbours, and to about 0.03 electron. So small an imbalance says little about the gradient.", "At La and Rh, a coarser mesh of k-points may change the gradient by up to a quarter, or by 0.04 × 10²¹ V/m² where it is small."]}, "run_times": {"this_property": ["r²SCAN single point with electric field gradients, 2 runs (8 atoms): 12 s (1,024 k-points) and 25 s (2,240 k-points) on 16 vCPUs.", "r²SCAN single point (8 atoms, 480 k-points): 16 s on 4 vCPUs (AMD EPYC).", "Together these used 11 vCPU-minutes."]}}